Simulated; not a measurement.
{"formula": "Zr3Co2Si7", "space_group": "P2/m", "property": "plasma frequency and Fermi velocity", "method": {"name": "r²SCAN", "program": "The DFT code and BoltzTraP2 26.3.1", "known_error": "In our tests on 28 metals, its plasma frequencies missed the measured ones by 13% in the median and were mostly too high, most of all in the magnets Fe and FeSn, at 1.7 and 2.6 times the measured."}, "notes": ["BoltzTraP2 interpolated the bands from 6728 irreducible k-points. The sums over the Fermi surface are at 300 K, without spin–orbit coupling. The plasma frequency is Drude's, unscreened. All electrons are taken to have one mean free path λ, which isn't calculated. Correlations that make electrons heavier are left out.", "The remaining notes are on the crystal's structure and ground state.", "r²SCAN puts the magnetic metals Cr, Fe and Co too low in energy beside many of their compounds, so one that has been made can seem unstable, most of all where that element is among its competing phases."], "structure": {"cell": {"a": 3.949, "b": 3.846, "c": 11.842, "beta": 98.79}, "sites": [["Zr", "1a", 0, 0, 0], ["Zr", "2n", 0.3074, 0.5, 0.6287], ["Co", "2m", 0.1316, 0, 0.2598], ["Si", "1e", 0.5, 0.5, 0], ["Si", "2m", 0.2261, 0, 0.446], ["Si", "2m", 0.4009, 0, 0.8221], ["Si", "2n", 0.1473, 0.5, 0.1772]], "relaxed_in": "r²SCAN", "starting_structure": "a calculated one from the Alexandria database"}, "values": {"plasma_frequency_eV": 2.9, "rms_fermi_velocity_1e5_m_per_s": 3.77, "resistivity_times_mean_free_path_1e-16_ohm_m2": 24.6, "lowest_plasma_frequency_eV": 2.06, "highest_plasma_frequency_eV": 3.29, "resistivity_times_mean_free_path_along_best_axis_1e-16_ohm_m2": 19.6, "resistivity_times_mean_free_path_along_worst_axis_1e-16_ohm_m2": 43.0}, "ground_state": {"method": "r²SCAN", "program": "dft", "energy_above_hull_meV_per_atom": 93, "magnetic_order": "none"}, "notes_on_the_results": {"notes": ["The plasma frequency is 3.29 eV at 3° from the normal to the bc plane, 3.18 along b and 2.06 at 3° from c, with a root mean square of 2.90. On their own k-mesh, these sums have 0.34 states per eV and atom at the Fermi level.", "The resistivity times λ is 19.6 × 10⁻¹⁶ Ω m² at 2° from the normal to the bc plane, 20.9 along b and 43.0 at 2° from c, with a harmonic mean of 24.6."]}, "run_times": {"this_property": ["r²SCAN single point with band energies, 14 runs (12 atoms, 270 k-points): from 9 s (bands at 126 k-points) to 29 s (bands at 1,345 k-points) on 16 vCPUs, summing to 4.8 min.", "BoltzTraP2, band interpolation and Boltzmann transport, 4 runs (12 atoms, 7 bands): from 4 s (126 irreducible k-points) to 28 s (2,440 irreducible k-points) on 4 vCPUs (AMD EPYC), summing to 41 s.", "BoltzTraP2, band interpolation and Boltzmann transport (12 atoms, 7 bands, 6,728 irreducible k-points): 1.8 min on 32 vCPUs (Intel Xeon).", "Together these used 2.3 vCPU-hours."]}}